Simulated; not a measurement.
{"formula": "YZnAl", "space_group": "P-6m2", "property": "Bader charges", "method": {"name": "r²SCAN, with Bader's analysis of the density", "program": "our DFT code", "known_error": "In our tests on over 100 crystals, our DFT code's and VASP's mean charges of an element differed by 0.01 e in the median, and by about 0.3 e at most, in perchlorates, where our DFT code's match a calculation with all the electrons."}, "notes": ["A Bader charge is not an oxidation state: in a salt it's usually smaller, and in an alloy it also counts how the atoms share the space.", "Our own script averages the atoms' charges, and gives any maximum of the density on a bond between two like atoms of a non-metal or metalloid to those atoms.", "Electrons between the atoms, as in an electride, count as an atom's unless the density has a maximum there."], "values": {"mean_charges_e": {"Y": 1.55, "Zn": -1.54, "Al": -0.01}, "mean_basin_volumes_Å3": {"Y": 16.6, "Zn": 25.5, "Al": 19.5}}, "structure": {"cell": {"a": 4.448, "c": 3.597}, "sites": [["Y", "1a", 0, 0, 0], ["Zn", "1d", "1/3", "2/3", 0.5], ["Al", "1f", "2/3", "1/3", 0.5]], "relaxed_in": "r²SCAN", "starting_structure": "a calculated one from the Alexandria database"}, "ground_state": {"method": "r²SCAN", "program": "our DFT code", "energy_above_hull_meV_per_atom": 0, "magnetic_order": "none"}, "run_times": {"this_property": ["Our DFT code, r²SCAN single point with Bader charges (3 atoms, 4,050 k-points): 14 s on 4 vCPUs (AMD EPYC)."]}}